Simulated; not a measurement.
{"formula": "Cr4Mn5Al", "space_group": "P4/mmm", "property": "magnetocrystalline anisotropy and orbital moments", "method": {"name": "r²SCAN with spin–orbit coupling, in the projected form, by second variation, summed by tetrahedra", "program": "dft", "known_error": "On 20 ferromagnetic metals in our tests, given their measured structures and orders, it had the measured easy direction for 16 and the anisotropy constant within a factor of two for 10, but another order can reverse its sign. r²SCAN has no unique form for spins that can tilt. On 60 random magnets with small cells, in the DFT code but with smearing, older PAW data and coarser k-meshes, the spin–orbit part in its multicollinear form, which we trust less, differed from the projected form's by a median of 21%, and had the other sign for 6. In the projected form, second variation came within 10% of self-consistent runs for 56 of the 58 of those that had both."}, "notes": ["The anisotropy is for 0 K, and includes the dipolar energy. We haven't tested the orbital moments against measurements.", "The remaining notes are on the crystal's structure and ground state.", "r²SCAN puts the magnetic metals Cr, Fe and Co too low in energy beside many of their compounds, so one that has been made can seem unstable, most of all where that element is among its competing phases.", "r²SCAN can give a metal moments that are too large, or that the real one lacks, and can choose the wrong order.", "r²SCAN's large moments on Cr or Mn made several metals' volumes over 5% too large in our tests."], "caution": "Some of these results are doubtful; see the notes after them.", "values": {"anisotropy_constant_MJ_per_m3": -0.034, "anisotropy_energy_meV_per_magnetic_atom": -0.0034, "easy_plane_at_right_angles_to": "c", "direction_is_clear_of_the_k_point_error": true, "field_that_turns_it_out_of_the_plane_T": 0.16, "spin_magnetisation_T": 0.53, "orbital_moments_μB": {"spins along c": {"Cr1": -0.016, "Cr2": -0.016, "Mn1": 0.007, "Mn2": 0.007, "Mn3": 0.01}, "spins along a": {"Cr1": -0.016, "Cr2": -0.014, "Mn1": 0.007, "Mn2": 0.007, "Mn3": 0.011}}}, "structure": {"cell": {"a": 3.06, "c": 15.161}, "sites": [["Cr", "2g", 0, 0, 0.1003], ["Cr", "2g", 0, 0, 0.3013], ["Mn", "1c", 0.5, 0.5, 0], ["Mn", "2h", 0.5, 0.5, 0.2015], ["Mn", "2h", 0.5, 0.5, 0.3965], ["Al", "1b", 0, 0, 0.5]], "relaxed_in": "r²SCAN", "starting_structure": "a calculated one from the Alexandria database"}, "ground_state": {"method": "r²SCAN", "program": "dft", "energy_above_hull_meV_per_atom": 34, "magnetic_order": "ferrimagnetic"}, "notes_on_the_results": {"notes": ["In the calculated order, spins are opposed in all of the Cr2–Mn3 pairs at 2.60 Å and in all of the Cr2–Mn2 pairs at 2.64 Å. An element's sites are numbered as they come in the structure. The real crystal's pattern can be another.", "Spin–orbit coupling is added to the collinear state by second variation. In r²SCAN the spin moments within atomic spheres are Cr1 −2.96, Cr2 −2.81, Mn1 3.75, Mn2 3.75, Mn3 3.62, Al −0.08 μB. The magnetic atoms are taken to be those of Cr1, Cr2, Mn1, Mn2 and Mn3.", "The spins lie in the plane at right angles to c. Along c they cost 0.0034 meV per magnetic atom more, so K = −0.0341 MJ/m³, to within about 0.0132 from the k-points and how they are summed.", "In meV per magnetic atom, the energy along a less that along c is made of +0.0001 from spin–orbit coupling in second variation with smearing, +0.0005 from removing the smearing and −0.0040 from the dipolar fields between the atoms (without a sample's shape). Half the change in each element's spin–orbit energy is Cr −0.0025, Mn +0.0023, Al +0.0003. That splits what two elements cause together equally between them, and would add up to the first part if second order were exact. The shares leave out what removing the smearing adds, so they are at best a rough guide to which element causes the anisotropy.", "Orbital moments are means over a site's atoms, projected on orthogonalised (Löwdin) atomic orbitals, in second variation, and positive where parallel to the atom's spin.", "As a magnet it has no easy axis, and so no magnetic hardness.", "The elements' parts nearly cancel, so second variation may be far off a self-consistent result.", "The dipolar part is summed over the spin density of the run without spin–orbit coupling. It leaves out each atom's field on itself, taking an atom to be all the points that lie nearest to it. With touching spheres as the atoms, it would be −0.0039 meV per magnetic atom, in place of −0.0040.", "In its projected form, r²SCAN sees the spin density only along the direction that is being tested, so a tilt of the spins away from that direction has no exchange field.", "By the DFT code's own check, second variation's spin–orbit part may be off even in sign, through terms of higher order in the coupling or too coarse a k-mesh.", "The finest k-mesh has 2,304 points. The directions' energies are summed on it by tetrahedra, which have no smearing but converge more slowly with the k-mesh. The density, the spin and orbital moments and the elements' shares have a Gaussian smearing of 0.1 eV. The PAW data and the cutoff, of 528 eV, are the defaults of the DFT code."]}, "run_times": {"this_property": ["r²SCAN single point (10 atoms, 288 k-points, spin-polarised): 26 s on 4 vCPUs (Intel Xeon).", "NumPy and SciPy, dipolar sum over the spin density: 7 s on 4 vCPUs (Intel Xeon).", "r²SCAN single point with force-theorem magnetic anisotropy, continued from the converged state (10 atoms, 288 k-points, 2,304-point k-mesh for the non-self-consistent bands, spin-polarised): 4.1 min on 4 vCPUs (Intel Xeon).", "Together these used 19 vCPU-minutes."]}}